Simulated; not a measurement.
{"formula": "Sn3BrF5", "space_group": "P2_1/c", "property": "relaxed structure and formation energy", "method": {"name": "r²SCAN", "program": "our DFT code", "known_error": "On oxides and halides in our tests, it missed measured formation enthalpies by 0.07 eV per atom and volumes by 1% on average. Its competing phases and elements may have used any of our builds. Put on one zero, their energies agreed within 0.13 meV per atom in nine of ten, but about one magnetic run in fifty ended in another state."}, "notes": ["The values with spin–orbit coupling rest on a further run, with no atom moved. All the others leave it out. In our tests on six compounds, our DFT code and VASP differed by 0.01 eV per atom on average in the coupling's effect on the formation energy.", "The hull is built from a list of measured and predicted phases of these elements, in the same method. Most of those were relaxed by a learned potential and then loosely by DFT, which in a few left the potential's cell as it was.", "A label such as Sn1 counts that element's sites, in the structure's order.", "The formation energy is relative to grey Sn, solid Br₂ and F₂ molecules.", "Our list of phases has no other structure of this formula, so none was compared.", "The gap of a halide in r²SCAN is typically 25 to 35% too narrow, by our tests."], "values": {"formation_energy_eV_per_atom": -2.15, "energy_above_hull_meV_per_atom": 9, "cohesive_energy_eV_per_atom": 3.87, "band_gap_eV": 3.41, "gap_is_direct": false, "least_direct_gap_eV": 3.44, "density_g_per_cm3": 5.01, "volume_Å3_per_atom": 19.55, "magnetic_order": "none", "formation_energy_with_spin_orbit_eV_per_atom": -2.139, "band_gap_with_spin_orbit_eV": 3.36, "least_direct_gap_with_spin_orbit_eV": 3.39, "dimensions_of_bonding": 3, "is_polar": false, "nearest_neighbours_Å": {"Sn–F": 2.11, "Sn–Br": 3.24}, "neighbours": {"Sn1": "4 F (3 at 2.15 to 2.17 and 1 at 2.73 Å) and 1 Br at 3.24 Å [3 more F at 3.07 to 3.30 Å]", "Sn2": "6 F (3 at 2.14 to 2.16 and 3 at 2.80 to 3.14 Å), 2 Br at 3.29 and 3.82 Å and 3 Sn (1 at 3.79, 1 at 3.86 and 1 at 3.96 Å) [2 more F at 3.33 to 3.76 Å]", "Sn3": "4 F (3 at 2.11 to 2.21 and 1 at 2.73 Å), 4 Br (2 at 3.25 to 3.41 and 2 at 3.86 to 3.91 Å) and 2 Sn at 3.79 and 3.80 Å", "Br": "8 Sn at 3.24 to 3.94 Å", "F1, F3, F4 and F5": "2 Sn at 2.14 to 2.21 Å (121 to 143° apart)", "F2": "4 Sn (1 at 2.11, 2 at 2.73 and 1 at 2.80 Å)"}, "lowest_mixture_of_other_formulas": [{"formula": "Sn2BrF3", "space_group": "P2_13", "share_of_atoms": 0.667, "formation_energy_eV_per_atom": -2.036, "structure_is_by_analogy": true}, {"formula": "SnF2", "space_group": "Pbcn", "share_of_atoms": 0.333, "formation_energy_eV_per_atom": -2.406, "structure_is_from": "our own calculations"}], "energy_above_that_mixture_meV_per_atom": 9}, "measured": ["Measured at an unlisted temperature: a = 4.295 Å, b = 12.639 Å, c = 13.461 Å and β = 108.25° (Vilminot et al., Acta Crystallographica B 34, 35, 1978; COD 2106458). The relaxed volume is 1.4% larger. In the measured cell, the relaxed fractional coordinates put every atom within 0.18 Å of its measured place.", "Measured: volume 19.28 Å³/atom (diffraction).", "Measured: volume 19.13 Å³/atom (diffraction)."], "structure": {"cell": {"a": 4.399, "b": 12.552, "c": 13.483, "beta": 109.01}, "sites": [["Sn", "4e", 0.0079, 0.1242, 0.1568], ["Sn", "4e", 0.4491, 0.1624, 0.8717], ["Sn", "4e", 0.5014, 0.6048, 0.8982], ["Br", "4e", 0.1424, 0.6167, 0.1238], ["F", "4e", 0.1021, 0.6219, 0.5123], ["F", "4e", 0.13, 0.163, 0.6551], ["F", "4e", 0.2838, 0.6082, 0.7273], ["F", "4e", 0.3671, 0.5053, 0.3783], ["F", "4e", 0.4181, 0.7211, 0.393]], "relaxed_in": "r²SCAN", "before_relaxation": {"source": "a measured one from the Crystallography Open Database", "space_group": "P2_1/c", "cell": {"a": 4.295, "b": 12.639, "c": 13.461, "beta": 108.25}, "sites": [["Sn", "4e", 0.0267, 0.1126, 0.1547], ["Sn", "4e", 0.4465, 0.1599, 0.8727], ["Sn", "4e", 0.4677, 0.6043, 0.8975], ["Br", "4e", 0.1322, 0.6182, 0.1205], ["F", "4e", 0.0991, 0.6203, 0.5121], ["F", "4e", 0.1378, 0.1592, 0.6578], ["F", "4e", 0.2516, 0.6066, 0.7286], ["F", "4e", 0.3771, 0.5086, 0.3791], ["F", "4e", 0.4126, 0.7201, 0.3946]]}}, "notes_on_the_results": {"notes": ["DFT reaches this structure both by itself and after a learned potential has taken the relaxation's first steps. No distortion of lower symmetry was looked for, except any that an order of spins or orbitals brings, so the crystal may be unstable against one.", "Through its 1 Br and 4 F, Sn1 shares edges with 3 Sn, and corners with 7 Sn (Sn–F/Br–Sn 74 to 168°). Through its 2 Br and 6 F, Sn2 shares a face with 1 Sn, edges with 7 Sn, and corners with 6 Sn. Through its 4 Br and 4 F, Sn3 shares faces with 4 Sn, edges with 6 Sn, and corners with 9 Sn.", "The SnF₂ in the mixture lies 4 meV per atom below a measured form, which is in space group C2/c (COD 1523455).", "The relaxed crystal is itself among the listed phases, one from the Materials Project, and the Materials Project or the COD lists a sample in its space group.", "No moments survive from a start with parallel spins.", "The band gap is indirect, from a point near k = (0.5, 0.28, 0) to a point near k = (0, 0.26, 0.22). The least direct gap lies at a point near k = (0, 0.39, 0.11). Here k is in the reciprocal axes of the conventional cell."]}, "run_times": {"relaxation_and_ground_state": ["The learned potential PET-MAD, first guess at the structure, which DFT may not use (36 atoms): 15 s on 4 vCPUs (AMD EPYC).", "Our DFT code, r²SCAN single point, 2 runs (36 atoms, 12 k-points, spin-polarised): 12 to 16 s each on 16 vCPUs (AMD EPYC).", "Our DFT code, r²SCAN single point (36 atoms, 12 k-points): 24 s on 4 vCPUs (AMD EPYC).", "Our DFT code, r²SCAN relaxation, 4 runs (36 atoms): from 12 s (12 k-points, 6 steps) to 27 s (12 k-points, 10 steps) on 16 vCPUs (AMD EPYC), summing to 84 s.", "Our DFT code, r²SCAN single point with band energies, 4 runs (36 atoms, 12 k-points): from 24 s (bands at 42 k-points) to 30 s (bands at 69 k-points) on 16 vCPUs (AMD EPYC), summing to 1.8 min.", "Our DFT code, r²SCAN+SOC single point with band energies (36 atoms, 12 k-points, bands at 17 k-points): 47 s on 16 vCPUs (AMD EPYC).", "Together these used 74 vCPU-minutes."]}}